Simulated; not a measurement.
{"material": "BaGe on GaP(001)", "family": "metallic compounds on III–V and II–VI semiconductors", "design": {"semiconductor": "GaP", "face": "(001)", "contact": "BaGe"}, "name": "BaGe on GaP(001)", "semiconductor": "GaP", "semiconductor_face": "(001)", "contact": "BaGe", "contact_structure": "relaxed from COD 2311050", "contact_space_group": "Cmcm", "spin": "none, so any magnetic order is left out", "terminating_element": null, "segregated_element": null, "method": "Periodic cells of alternating semiconductor and contact, each with two interfaces and its own orientation of the contact, which takes the strain. The learned potential PET-MAD chose each cell's endings and arrangement. Our DFT code then relaxed all but the semiconductor's middle in r²SCAN (PAW, 480 eV). A barrier joins r²SCAN's Fermi level to the bulk's HSE06 band edges through the electrostatic potential in that middle, with spin–orbit coupling in the valence edge. It and the interface energy are means of the cell's two interfaces. The interface energy is against the bulk semiconductor and the strained contact, whose strain energy is the learned potential's, at the chemical potentials given, which are in the middle of any range that is left free, and against the pure element for any added atoms. That with no reservoir has each cell at the potentials that favour it least, of those that the two crystals allow. A relaxation has settled once its forces are under 0.12 eV/Å and the next step promises under 0.03 eV, or once they are under 0.35 eV/Å and two steps have gained under 0.03 eV.", "check_against_measurements": {"summary": "This method failed its comparison with measurements on such contacts. Against 47 published barriers of cleanly laid contacts on III–V crystals, nearly all pure metals and two on an antimony-covered face, it was 0.30 eV off (root mean square), and 0.19 eV too low on average. The difference between two contacts on one crystal was 0.22 eV off, which is worse than the 0.17 eV of predicting none, though the difference between two semiconductors under one metal did beat that. These compounds, the ordered alloys and interface energies are unchecked. So these values are this method's, and aren't known to be a real contact's.", "properties": {}}, "notes": ["every interface is clean and at 0 K; the search lets the outer 3 to 4 Å of each crystal mix, which for a reactive metal can take up most or all of the contact, as that may be only 11 Å thick", "the search is short and can miss the lowest arrangement, and the barriers have no image lowering or band bending", "the k-mesh is shifted to leave out the zone's centre, so states at a band's very edge aren't sampled; a negative barrier means that the Fermi level lies in the band, and its size is rough", "VASP supplied the band edges' small steps from the k-mesh to the true extrema, and the spin–orbit shift"], "caution": "Some of these results are doubtful; see the notes after them.", "electron_barrier_eV": 1.03, "hole_barrier_eV": 1.2, "hse06_band_gap_eV": 2.23, "interface_energy_J_per_m2": -0.13, "interface_energy_with_no_reservoir_J_per_m2": 0.58, "values_are": "means over the cells", "cells_without_a_result": 0, "barrier_standard_error_eV": 0.27, "barrier_standard_error_is": "from the difference between a cell's two interfaces", "chemical_potentials_against_the_elements_eV": {"Ga": -0.53, "P": -0.53, "Ba": -0.72, "Ge": -0.72}, "cells": [{"contact_face": "(010)", "contact_strains_percent": [5.2, -3.6], "area_angstrom2": 89.1, "formula": "Ba24Ga46Ge16P50", "electron_barrier_eV": 1.03, "hole_barrier_eV": 1.2, "interface_energy_J_per_m2": -0.13, "rough_electron_barriers_at_the_semiconductors_upper_and_lower_faces_from_the_field_in_its_middle_eV": [0.76, 1.3], "depth_of_the_deepest_atom_whose_bonding_differs_from_the_bulks_angstrom": 4.1, "k_mesh": [4, 4, 1], "largest_force_eV_per_angstrom": 0.051, "relaxation_settled": true, "thickest_mixed_layer_angstrom": 1.0, "contact_atoms": 40, "contact_atoms_over_3.6_angstrom_from_the_semiconductors": 25, "structure_from_the_learned_potential": {"lattice_angstrom": [[3.854, 7.707, 0.0], [-7.707, 7.707, 0.0], [-3.473, 0.709, 38.586]], "species": ["Ba", "Ba", "Ba", "Ba", "P", "P", "P", "Ba", "Ba", "Ba", "Ba", "Ga", "Ga", "Ga", "Ga", "P", "P", "P", "P", "P", "P", "Ga", "Ga", "Ga", "Ga", "Ga", "Ga", "P", "P", "P", "P", "P", "P", "Ga", "Ga", "Ga", "Ga", "Ga", "Ga", "P", "P", "P", "P", "P", "P", "Ga", "Ga", "Ga", "Ga", "Ga", "Ga", "P", "P", "P", "P", "P", "P", "Ga", "Ga", "Ga", "Ga", "Ga", "Ga", "P", "P", "P", "P", "P", "P", "Ga", "Ga", "Ga", "Ga", "Ga", "Ga", "P", "P", "P", "P", "P", "P", "Ga", "Ga", "Ga", "Ga", "Ga", "Ga", "P", "P", "P", "P", "P", "P", "Ga", "Ga", "Ga", "Ga", "Ga", "Ga", "P", "P", "P", "P", "Ba", "P", "Ba", "Ba", "Ba", "Ba", "Ba", "Ba", "Ba", "Ge", "Ge", "Ge", "Ge", "Ge", "Ge", "Ge", "Ge", "Ba", "Ba", "Ba", "Ba", "Ba", "Ba", "Ba", "Ba", "Ge", "Ge", "Ge", "Ge", "Ge", "Ge", "Ge", "Ge"], "cartesian_positions_angstrom": [[-4.028, 11.707, -13.558], [-5.863, 8.021, -13.694], [0.777, 9.964, -13.756], [-1.216, 6.129, -13.78], [-0.994, 6.287, -10.736], [-5.12, 9.07, -10.87], [-2.822, 2.358, -10.707], [-2.008, 9.337, -10.191], [2.086, 7.064, -10.615], [0.126, 3.408, -10.758], [-4.16, 5.675, -9.904], [-1.235, 6.001, -8.506], [-3.269, 13.151, -8.738], [1.591, 9.741, -8.54], [-5.531, 9.422, -8.652], [1.884, 7.686, -7.545], [-5.745, 11.588, -7.745], [-1.962, 7.873, -7.451], [-5.826, 7.473, -7.492], [-1.94, 11.418, -7.673], [-1.849, 3.989, -7.418], [-0.044, 0.013, -6.116], [0.16, 3.842, -6.123], [-0.012, 7.718, -6.101], [-3.969, 3.892, -6.14], [-3.883, 7.674, -6.091], [-3.832, 11.536, -6.194], [0.0, 1.927, -4.769], [0.0, 5.781, -4.769], [0.0, 9.634, -4.769], [-3.854, 5.781, -4.769], [-3.854, 9.634, -4.769], [-3.854, 13.488, -4.769], [-5.781, 5.781, -3.406], [-5.781, 9.634, -3.406], [1.927, 5.781, -3.406], [-1.927, 1.927, -3.406], [-1.927, 5.781, -3.406], [-1.927, 9.634, -3.406], [-5.781, 7.708, -2.044], [1.927, 3.854, -2.044], [1.927, 7.708, -2.044], [-1.927, 3.854, -2.044], [-1.927, 7.708, -2.044], [-1.927, 11.561, -2.044], [-3.854, 3.854, -0.681], [-3.854, 7.708, -0.681], [-3.854, 11.561, -0.681], [0.0, 0.0, -0.681], [0.0, 3.854, -0.681], [0.0, 7.708, -0.681], [-3.854, 5.781, 0.681], [-3.854, 9.634, 0.681], [-3.854, 13.488, 0.681], [0.0, 1.927, 0.681], [0.0, 5.781, 0.681], [0.0, 9.634, 0.681], [1.927, 9.634, 2.044], [-1.927, 5.781, 2.044], [-1.927, 9.634, 2.044], [-5.781, 5.781, 2.044], [-5.781, 9.634, 2.044], [1.927, 5.781, 2.044], [-1.927, 3.854, 3.406], [-1.927, 7.708, 3.406], [-1.927, 11.561, 3.406], [-5.781, 7.708, 3.406], [1.927, 3.854, 3.406], [1.927, 7.708, 3.406], [0.0, 0.0, 4.769], [0.0, 3.854, 4.769], [0.0, 7.708, 4.769], [-3.854, 3.854, 4.769], [-3.854, 7.708, 4.769], [-3.854, 11.561, 4.769], [-0.039, 1.914, 6.168], [0.055, 5.791, 6.088], [-0.016, 9.639, 6.152], [-3.925, 5.756, 6.124], [-3.808, 9.639, 6.15], [-3.849, 13.502, 6.13], [-1.916, 5.728, 7.321], [-5.758, 9.65, 7.443], [1.961, 5.913, 7.493], [1.866, 9.548, 7.566], [-1.994, 13.412, 7.565], [-1.903, 9.726, 7.583], [1.926, 3.944, 8.701], [-1.789, 7.642, 8.708], [-2.006, 3.853, 8.763], [-5.739, 7.721, 8.823], [1.875, 7.709, 9.102], [-2.018, 11.561, 9.168], [-3.717, 6.885, 9.609], [-0.02, 4.198, 9.908], [-3.719, 4.455, 10.282], [-7.562, 7.744, 10.284], [-0.251, 6.8, 10.313], [-4.257, 11.866, 10.428], [0.463, 2.234, 11.42], [-3.895, 13.718, 11.924], [-5.189, 10.194, 12.072], [-1.17, 7.626, 12.408], [-2.202, 10.564, 12.516], [-3.196, 3.995, 12.542], [1.727, 8.691, 12.571], [-4.517, 6.887, 12.71], [-0.005, 4.838, 13.028], [-4.107, 13.51, 15.352], [-6.019, 9.716, 15.36], [-1.227, 7.757, 15.575], [-3.199, 3.898, 15.601], [-2.673, 10.661, 16.368], [-4.616, 6.832, 16.363], [2.172, 8.696, 16.349], [0.26, 4.859, 16.447], [-3.65, 8.74, 17.936], [-1.725, 12.588, 17.937], [1.213, 6.808, 17.963], [-0.742, 2.925, 17.954], [-5.07, 11.619, 18.784], [-7.01, 7.759, 18.767], [-0.262, 9.684, 18.814], [-2.195, 5.836, 18.808], [-3.608, 8.712, 21.555], [-1.701, 12.565, 21.553], [1.153, 6.793, 21.592], [-0.763, 2.944, 21.55], [-5.08, 11.629, 22.326], [-7.013, 7.762, 22.321], [-0.254, 9.679, 22.468], [-2.151, 5.827, 22.464], [-6.018, 9.723, 23.869], [-4.134, 13.535, 23.92], [-1.204, 7.714, 24.078], [-3.133, 3.929, 24.02]]}, "structure_relaxed_in_r2scan": {"lattice_angstrom": [[3.854, 7.707, 0.0], [-7.707, 7.707, 0.0], [-3.454, 0.732, 38.608]], "species": ["Ba", "Ba", "Ba", "Ba", "P", "P", "P", "Ba", "Ba", "Ba", "Ba", "Ga", "Ga", "Ga", "Ga", "P", "P", "P", "P", "P", "P", "Ga", "Ga", "Ga", "Ga", "Ga", "Ga", "P", "P", "P", "P", "P", "P", "Ga", "Ga", "Ga", "Ga", "Ga", "Ga", "P", "P", "P", "P", "P", "P", "Ga", "Ga", "Ga", "Ga", "Ga", "Ga", "P", "P", "P", "P", "P", "P", "Ga", "Ga", "Ga", "Ga", "Ga", "Ga", "P", "P", "P", "P", "P", "P", "Ga", "Ga", "Ga", "Ga", "Ga", "Ga", "P", "P", "P", "P", "P", "P", "Ga", "Ga", "Ga", "Ga", "Ga", "Ga", "P", "P", "P", "P", "P", "P", "Ga", "Ga", "Ga", "Ga", "Ga", "Ga", "P", "P", "P", "P", "Ba", "P", "Ba", "Ba", "Ba", "Ba", "Ba", "Ba", "Ba", "Ge", "Ge", "Ge", "Ge", "Ge", "Ge", "Ge", "Ge", "Ba", "Ba", "Ba", "Ba", "Ba", "Ba", "Ba", "Ba", "Ge", "Ge", "Ge", "Ge", "Ge", "Ge", "Ge", "Ge"], "cartesian_positions_angstrom": [[-4.019, 11.699, -13.586], [-5.871, 7.997, -13.663], [0.738, 9.943, -13.752], [-1.234, 6.101, -13.774], [-0.993, 6.321, -10.749], [-5.124, 9.051, -10.855], [-2.812, 2.368, -10.722], [-2.011, 9.363, -10.162], [2.078, 7.073, -10.614], [0.13, 3.434, -10.689], [-4.111, 5.656, -9.89], [-1.184, 5.992, -8.505], [-3.237, 13.245, -8.692], [1.569, 9.73, -8.536], [-5.546, 9.417, -8.64], [1.888, 7.668, -7.538], [-5.765, 11.576, -7.725], [-1.944, 7.866, -7.448], [-5.815, 7.47, -7.471], [-1.942, 11.453, -7.651], [-1.866, 3.99, -7.43], [-0.048, 0.014, -6.126], [0.141, 3.84, -6.139], [-0.006, 7.724, -6.112], [-3.964, 3.891, -6.158], [-3.864, 7.674, -6.106], [-3.847, 11.53, -6.21], [0.0, 1.927, -4.769], [0.0, 5.781, -4.769], [0.0, 9.634, -4.769], [-3.854, 5.781, -4.769], [-3.854, 9.634, -4.769], [-3.854, 13.488, -4.769], [-5.781, 5.781, -3.406], [-5.781, 9.634, -3.406], [1.927, 5.781, -3.406], [-1.927, 1.927, -3.406], [-1.927, 5.781, -3.406], [-1.927, 9.634, -3.406], [-5.781, 7.708, -2.044], [1.927, 3.854, -2.044], [1.927, 7.708, -2.044], [-1.927, 3.854, -2.044], [-1.927, 7.708, -2.044], [-1.927, 11.561, -2.044], [-3.854, 3.854, -0.681], [-3.854, 7.708, -0.681], [-3.854, 11.561, -0.681], [0.0, 0.0, -0.681], [0.0, 3.854, -0.681], [0.0, 7.708, -0.681], [-3.854, 5.781, 0.681], [-3.854, 9.634, 0.681], [-3.854, 13.488, 0.681], [0.0, 1.927, 0.681], [0.0, 5.781, 0.681], [0.0, 9.634, 0.681], [1.927, 9.634, 2.044], [-1.927, 5.781, 2.044], [-1.927, 9.634, 2.044], [-5.781, 5.781, 2.044], [-5.781, 9.634, 2.044], [1.927, 5.781, 2.044], [-1.927, 3.854, 3.406], [-1.927, 7.708, 3.406], [-1.927, 11.561, 3.406], [-5.781, 7.708, 3.406], [1.927, 3.854, 3.406], [1.927, 7.708, 3.406], [0.0, 0.0, 4.769], [0.0, 3.854, 4.769], [0.0, 7.708, 4.769], [-3.854, 3.854, 4.769], [-3.854, 7.708, 4.769], [-3.854, 11.561, 4.769], [-0.037, 1.917, 6.168], [0.053, 5.792, 6.094], [-0.018, 9.639, 6.151], [-3.923, 5.759, 6.124], [-3.807, 9.639, 6.148], [-3.851, 13.502, 6.131], [-1.919, 5.729, 7.325], [-5.756, 9.65, 7.441], [1.96, 5.912, 7.504], [1.864, 9.558, 7.566], [-1.991, 13.404, 7.565], [-1.906, 9.711, 7.588], [1.938, 3.935, 8.705], [-1.807, 7.635, 8.716], [-1.999, 3.858, 8.766], [-5.749, 7.726, 8.814], [1.866, 7.713, 9.095], [-2.011, 11.555, 9.152], [-3.745, 6.902, 9.646], [-0.011, 4.203, 9.914], [-3.717, 4.457, 10.293], [-7.567, 7.738, 10.282], [-0.254, 6.809, 10.315], [-4.223, 11.865, 10.423], [0.491, 2.239, 11.422], [-3.894, 13.715, 11.918], [-5.172, 10.203, 12.053], [-1.139, 7.612, 12.412], [-2.192, 10.548, 12.533], [-3.2, 4.001, 12.535], [1.749, 8.704, 12.536], [-4.52, 6.89, 12.746], [-0.004, 4.814, 13.062], [-4.117, 13.493, 15.355], [-6.014, 9.708, 15.363], [-1.217, 7.752, 15.581], [-3.197, 3.898, 15.605], [-2.677, 10.649, 16.365], [-4.6, 6.818, 16.358], [2.183, 8.703, 16.332], [0.251, 4.855, 16.458], [-3.679, 8.738, 17.923], [-1.74, 12.593, 17.916], [1.225, 6.81, 17.942], [-0.728, 2.912, 17.939], [-5.065, 11.625, 18.826], [-7.001, 7.761, 18.806], [-0.257, 9.688, 18.83], [-2.183, 5.838, 18.832], [-3.599, 8.716, 21.544], [-1.686, 12.568, 21.54], [1.163, 6.814, 21.569], [-0.768, 2.946, 21.526], [-5.103, 11.635, 22.323], [-7.03, 7.76, 22.327], [-0.267, 9.68, 22.485], [-2.139, 5.828, 22.472], [-6.031, 9.704, 23.839], [-4.125, 13.531, 23.895], [-1.2, 7.72, 24.066], [-3.134, 3.921, 24.013]]}}], "notes_on_the_results": {"notes": ["in cell 1 the two interfaces together are rich in the semiconductor's anions, as the search could choose among a face's endings and add atoms; a real contact with fewer to draw on could have another barrier", "a negative interface energy may mean that the two crystals gain by reacting, or may come from where a free chemical potential was put in its range. The barrier is that of the arrangements found, and another search could give a different one", "the search could add or remove atoms at the chemical potentials given, as if from a reservoir, and the interface energy includes what that gained; had the two crystals been their only source, with pure elements left over, the same cells would give 0.58 J/m², or less if those elements reacted in turn"]}, "run_times": ["structure search with the learned potential PET-MAD (136 atoms): 382 s on 16 vCPUs (Intel Xeon).", "r²SCAN relaxation in our DFT code (136 atoms): 131 s on 16 vCPUs (AMD EPYC).", "r²SCAN single point in our DFT code (136 atoms): 881 s on 16 vCPUs (AMD EPYC)."]}